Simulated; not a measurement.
{"fragment": "cyclo[CH(CH2CH3)CH2CH2CH2CH2]", "formula": "C7H14", "face": "Co(0001)", "about": "Part of a network of reactions for the thermal atomic layer deposition of Co on itself. The slab was cut from the crystal at rev-vdW-DF2's lattice (a = 2.478, c = 4.003 Å), and is 6.0 Å thick, with its lowest 50% of atoms held. It's a magnet in rev-vdW-DF2, with up to 1.7 μB on an atom, and the learned potentials that proposed its structures take no spin. In rev-vdW-DF2's tests of this slab with Cl, CO and an adatom, a finer k-mesh than the energies' moved an energy of adsorption by up to 0.02 eV (1.2%), a wider cell (where the site was the same) by 0.01 eV (0.7%), and more held layers by 0.02 eV (0.9%), where the percentages are of those energies' mean size. r²SCAN+rVV10 makes the clean slab a stronger magnet than rev-vdW-DF2 does (1.80 μB an atom against 1.67), and can stand apart on it: counted from CH₄ and H₂, it puts a C atom 0.67 eV higher, against at most 0.13 on the pure metals without spin.", "method": "Plane-wave PAW DFT. rev-vdW-DF2 made the structures and vibrations, from starts that learned potentials proposed, and r²SCAN+rVV10, optB88-vdW and RPBE are single points on those structures. optB88-vdW is close kin to rev-vdW-DF2, so their agreement shows little, and RPBE has no dispersion, so it binds large fragments too weakly. A star marks what is adsorbed. Each fragment is alone in its cell on a clean face, where a film that grows is crowded and rough. Energies are electronic, with no zero-point energy unless they say so. The slab is Co64, with its lowest 32 atoms held, in a cell of 0.85 nm² by 25 Å, with a dipole correction. Its k-mesh is 2×2 shifted for structures and 3×3 shifted for energies, which are extrapolated from a Gaussian smearing of 0.2 eV. Each energy had a search for lower electronic states. rev-vdW-DF2's also tested for a magnet, and the other methods have spin only where it found one. Free molecules and solids were relaxed in rev-vdW-DF2 too, in cells and meshes of their own, and each method has one cutoff for them and the slab. Atoms count as bonded within 1.22 times the sum of their covalent radii plus 0.1 Å, and hollows of different stacking aren't told apart. Wavenumbers are with the slab held still, so by the reduced mass the stretch of a bond to one of its atoms is too low, by up to about half where that atom is much the lighter.", "search": "The learned potential PET-MAD relaxed 112 starts, which were made by docking it at random sites. It then tried 96 changes to the lowest. Another learned potential relaxed 144 more starts. DFT relaxed 5 of the proposed structures.", "known_errors": ["Against 9 binding energies of H, O and small molecules on Ru, Rh and Ir, derived from measurements, the mean absolute error was 0.33 eV (29% of the mean size) in rev-vdW-DF2, 0.49 (43%) in r²SCAN+rVV10, 0.33 (29%) in optB88-vdW and 0.29 (25%) in RPBE. In rev-vdW-DF2, all of them were too strong. RPBE's error is mostly that of NH₃ and two alkanes, which it binds too weakly or not at all. In rev-vdW-DF2, 7 differences between them of over 0.2 eV (0.61 on average) were 25% off, and 100% had the right sign. So rev-vdW-DF2 missed our pass mark (0.2 eV and 25%, with differences under 50% off and 85% right in sign). Trends between faces are barely tested. No measured case had a halogen, a precursor or a large ligand, or was on Mo or a compound.", "A random 75 early fragments were searched again, about three times as hard and from another seed. In rev-vdW-DF2 that found a state over 0.1 eV lower (3% of a mean formation energy) in 6 of them, by at most 0.8 eV. The larger ones among them had had about 50 to 65 starts on PET-MAD, where later ones have 112."], "adsorption_energy_eV": {"reaction": "cyclo[CH(CH2CH3)CH2CH2CH2CH2](g) → cyclo[CH(CH2CH3)CH2CH2CH2CH2]*", "rev-vdW-DF2": -0.71, "r²SCAN+rVV10": -0.84, "optB88-vdW": -0.85, "RPBE": 0.44, "range": "1.29 eV, 182% of their mean size (0.14 eV without RPBE)", "signs": "differ, but only by RPBE's"}, "formation_energy_eV": {"reaction": "7 CH4(g) → cyclo[CH(CH2CH3)CH2CH2CH2CH2]* + 7 H2(g)", "rev-vdW-DF2": 3.92, "r²SCAN+rVV10": 4.43, "optB88-vdW": 3.8, "RPBE": 6.11, "range": "2.31 eV, 51% of their mean size (0.63 eV without RPBE)", "signs": "agree"}, "desorption": {"about": "Whole, by detailed balance with an ideal gas, assuming that every collision sticks with no barrier, on 15 sites a nm². It may react sooner. The adsorbate's atoms vibrate harmonically on a rigid slab, with imaginary modes and those under 50 cm⁻¹ raised to that, which understates the entropy of what is loosely bound.", "°C": [200, 300, 400], "rev-vdW-DF2_zero_point_change_on_adsorbing_eV": -0.06, "free_energy_of_adsorption_at_10_Pa_eV": {"rev-vdW-DF2": [0.49, 0.75, 1.0], "r²SCAN+rVV10": [0.36, 0.62, 0.87], "optB88-vdW": [0.35, 0.61, 0.86]}, "log10_rate_constant_per_s": {"rev-vdW-DF2": [9.2, 10.4, 11.3], "r²SCAN+rVV10": [7.8, 9.3, 10.3], "optB88-vdW": [7.7, 9.2, 10.3], "range": [1.5, 1.2, 1.0]}, "unbound_at_this_structure_or_too_weakly_bound_for_a_rate_in": ["RPBE"]}, "in_rev-vdW-DF2": {"bonded": "no bond to the slab", "bonds_to_the_slab_Å": "none, and the nearest contact is 2.09 Å", "own_bonds_Å": {"C1–C5": 1.52, "C5–C8": 1.52, "C8–C10": 1.53, "C10–C13": 1.54, "C13–C16": 1.55, "C8–C19": 1.53, "C16–C19": 1.54}, "bader_charge_e": -0.06, "bader_charges_e": {"C1": 0.02, "C5": 0.05, "C8": 0.04, "C10": 0.03, "C13": 0.02, "C16": 0.03, "C19": 0.03}, "work_function_eV": {"clean": 5.21, "with_it": 4.48}, "moment_of_the_cell_μB": {"clean": 106.89, "with_it": 106.78}, "largest_move_of_a_slab_atom_Å": 0.02, "wavenumbers_cm-1": "37 47 52 70 77 80 93 127 157 211 241 385 421 525 613 712 746 789 841 878 907 926 931 945 997 1023 1031 1084 1112 1146 1157 1179 1200 1213 1220 1252 1259 1269 1282 1313 1321 1352 1407 1409 1419 1421 1424 1438 1442 2561 2752 2823 2834 2893 2903 2911 2924 2939 2966 2970 2973 2988 3007", "poses_and_their_eV_above_it_on_the_structures_mesh": [["no bond to the slab", 0.0], ["no bond to the slab", 0.02]], "structure_Å": "C1 0.00 0.00 3.47; H2 0.82 -0.42 4.07; H3 0.32 -0.05 2.40; H4 -0.10 1.07 3.72; C5 -1.31 -0.76 3.67; H6 -2.12 -0.24 3.13; H7 -1.59 -0.73 4.74; C8 -1.26 -2.21 3.22; H9 -1.10 -2.21 2.10; C10 -2.54 -3.01 3.49; H11 -2.86 -2.82 4.53; H12 -3.38 -2.71 2.83; C13 -2.13 -4.48 3.30; H14 -2.66 -5.16 4.00; H15 -2.42 -4.83 2.28; C16 -0.59 -4.53 3.47; H17 -0.12 -4.83 2.51; H18 -0.26 -5.26 4.22; C19 -0.16 -3.09 3.82; H20 0.84 -2.85 3.44; H21 -0.15 -2.95 4.92"}, "run_times": ["a search for a fragment's poses with the learned potential PET-MAD (85 atoms): 1,039 s on 16 vCPUs (Intel Xeon).", "relaxations with a learned potential, and not DFT (85 atoms): 34 s on one shared H100.", "rev-vdW-DF2 relaxation of a slab, 6 runs (64 to 85 atoms): 82 to 699 s each on 16 vCPUs (AMD EPYC, Intel Xeon).", "rev-vdW-DF2 single point on a slab, with a search for lower electronic states, 3 runs (64 to 85 atoms): 125 to 431 s each on 16 vCPUs (AMD EPYC, Intel Xeon).", "r²SCAN+rVV10 single point on a slab, with a search for lower electronic states, 2 runs (64 to 85 atoms): 301 to 505 s each on 16 vCPUs (AMD EPYC, Intel Xeon).", "optB88-vdW single point on a slab, with a search for lower electronic states, 2 runs (64 to 85 atoms): 136 to 226 s each on 16 vCPUs (AMD EPYC).", "RPBE single point on a slab, with a search for lower electronic states, 2 runs (64 to 85 atoms): 103 to 395 s each on 16 vCPUs (AMD EPYC, Intel Xeon).", "rev-vdW-DF2 force constants of an adsorbate by finite differences in the DFT code, 4 runs (85 atoms): 876 to 1,196 s each on 16 vCPUs (AMD EPYC, Intel Xeon)."]}